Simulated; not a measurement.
{"formula": "Ca2TiO4", "space_group": "Pnma", "property": "Seebeck coefficient against doping and temperature", "of": {"carriers": "electrons"}, "method": {"name": "Boltzmann equation at a constant relaxation time, on r²SCAN's bands with spin–orbit coupling", "program": "The DFT code and BoltzTraP2 26.3.1", "known_error": "In our only tests with gaps over 1 eV in r²SCAN, on three oxides and TiCoSb, whose gaps reach 2.2 eV, it fell short of all 14 measured coefficients, typically by a third. Our checks add no k-points between the lines that a note describes, so a value can occasionally be off by several times what they show, above all where many bands cross near an edge, as in a supercell."}, "notes": ["Each mass is that of one parabolic band with as many electrons and the same conductivity or Seebeck coefficient.", "The values without an axis are for grains of all orientations side by side.", "While one sign of carrier conducts, the coefficient depends on how the relaxation time changes with energy, and not on its length. The second set of values has scattering in proportion to the density of states, which in doped crystals missed measurements by more, nearly always falling short, and sometimes had the wrong sign.", "The highest power factor is sought among the dopings of 10¹⁷ to 10²¹ per cm³ that give the coefficient the carriers' own sign, and leave the Fermi level within 0.5 eV of the gap.", "Doping only moves the Fermi level in the static crystal's bands, which is crude at 10²¹ per cm³. Phonon drag and polarons are left out, and whether the crystal can be so doped or so heated isn't calculated.", "The remaining notes are on the crystal's structure and ground state.", "In a wide-gap oxide of Ti, V, Nb, Ta, Mo or W, the gap in r²SCAN is typically 0 to 15% below the measured edge of absorption, by our tests."], "structure": {"cell": {"a": 11.356, "b": 6.754, "c": 5.39}, "sites": [["Ca", "4a", 0, 0, 0], ["Ca", "4c", 0.2223, 0.25, 0.4929], ["Ti", "4c", 0.4038, 0.25, 0.9351], ["O", "4c", 0.0479, 0.25, 0.7152], ["O", "4c", 0.4071, 0.25, 0.2755], ["O", "8d", 0.1633, 0.5397, 0.2802]], "relaxed_in": "r²SCAN", "starting_structure": "a guess, made by putting other elements into another crystal's structure, and relaxing or resizing it with learned potentials"}, "values": {"net_doping_per_cm3": [1e+18, 1e+19, 1e+20, 1e+21], "seebeck_coefficient_microvolt_per_K": {"300 K": [-506, -310, -134, -36], "600 K": [-601, -404, -214, -73], "900 K": [-666, -468, -274, -110]}, "seebeck_coefficient_with_scattering_by_density_of_states_microvolt_per_K": {"300 K": [-454, -259, -89, 13], "600 K": [-540, -342, -152, 2], "900 K": [-597, -399, -205, -31]}, "seebeck_coefficient_by_axis_microvolt_per_K": {"a": {"300 K": [-507, -311, -135, null], "600 K": [-602, -404, -215, null], "900 K": [-666, -468, -274, null]}, "b": {"300 K": [-506, -310, -134, -47], "600 K": [-604, -407, -219, -85], "900 K": [-672, -474, -281, -118]}, "c": {"300 K": [-506, -310, -133, -29], "600 K": [-598, -400, -210, -63], "900 K": [-658, -461, -267, -100]}}, "conductivity_over_relaxation_time_1e18_per_ohm_m_s": {"300 K": [0.024, 0.23, 2.2, 14], "600 K": [0.02, 0.2, 1.9, 12], "900 K": [0.014, 0.14, 1.3, 9.0]}, "conductivity_over_relaxation_time_by_axis_1e18_per_ohm_m_s": {"a": {"300 K": [0.024, 0.23, 2.2, null], "600 K": [0.02, 0.2, 1.9, null], "900 K": [0.014, 0.14, 1.4, null]}, "b": {"300 K": [0.023, 0.23, 2.2, 14], "600 K": [0.02, 0.19, 1.8, 12], "900 K": [0.014, 0.14, 1.4, 9.6]}, "c": {"300 K": [0.024, 0.24, 2.2, 13], "600 K": [0.02, 0.19, 1.8, 11], "900 K": [0.014, 0.14, 1.3, 8.2]}}, "fermi_level_above_the_conduction_band_bottom_eV": {"300 K": [-0.09, -0.03, 0.06, 0.25], "600 K": [-0.24, -0.12, 0.02, 0.22], "900 K": [-0.42, -0.24, -0.06, 0.17]}, "conductivity_mass_in_electron_masses": {"300 K": [1.2, 1.2, 1.3, 2.0], "600 K": [1.4, 1.4, 1.5, 2.4], "900 K": [2.0, 2.0, 2.1, 3.1]}, "seebeck_mass_in_electron_masses": {"300 K": [1.1, 1.1, 1.1, 1.2], "600 K": [1.2, 1.2, 1.2, 1.3], "900 K": [1.3, 1.3, 1.3, 1.3]}, "highest_power_factor_over_relaxation_time_1e10_W_per_m_K2_s": {"300 K": 4.0, "600 K": 9.4, "900 K": 13}, "doping_at_that_power_factor_per_cm3": {"300 K": 9e+19, "600 K": 2e+20, "900 K": 4e+20}, "seebeck_coefficient_at_that_power_factor_microvolt_per_K": {"300 K": -142, "600 K": -156, "900 K": -172}, "gap_of_these_bands_eV": 4.76}, "ground_state": {"method": "r²SCAN", "program": "dft", "energy_above_hull_meV_per_atom": 0, "magnetic_order": "none"}, "notes_on_the_results": {"notes": ["The bands have a gap of 4.76 eV, against a gap of 4.76 eV without spin–orbit coupling.", "Within 0.3 eV of their bottom, the conduction bands have minima at Γ (one valley).", "The sums count the calculated bands' states within 1.2 eV of the band edges, with BoltzTraP2's limit on the Fermi function's argument (fd._FD_XMAX) set to 60. For the second set, our script finds the mean squared velocity at each energy in bins of 0.005 meV, on up to eight randomly shifted k-meshes.", "BoltzTraP2 interpolated the bands from 189 k-points that symmetry leaves distinct, and misses further points near the edges by about 1 meV. The crystal's lattice planes lie up to 11.4 Å apart, so each k-point near a band edge was put on a line of 12 across the zone, at right angles to those planes. As a check, the sums were repeated with lines of half as many, and with a Fourier series that is smoother from one line to the next, each time with other random shifts. That changes the given tables of Seebeck coefficients and conductivities by 4% or less, with a coefficient's size taken as at least 86 μV/K and at most 500. Any that it changes by over 5%, or doesn't give, is null, as is an axis's coefficient wherever its conductivity is. So is any mass or power factor that rests on one, or itself changes by over 10%, or whose best doping isn't settled."]}, "run_times": {"this_property": ["r²SCAN+SOC single point with band energies, 2 runs (28 atoms, 24 k-points): 37 s (bands at 28 k-points) and 97 s (bands at 89 k-points) on 16 vCPUs (AMD EPYC).", "r²SCAN+SOC single point with band energies (28 atoms, 24 k-points, bands at 118 k-points): 4.5 min on 16 vCPUs (Intel Xeon).", "BoltzTraP2, band interpolation and Boltzmann transport, 3 runs (28 atoms, 34 bands): from 27 s (100 irreducible k-points) to 34 s (189 irreducible k-points) on 4 vCPUs (AMD EPYC), summing to 88 s.", "BoltzTraP2, band interpolation and search for valleys (28 atoms, 34 bands, 77 irreducible k-points): 2 s on 4 vCPUs (Intel Xeon).", "Together these used 1.9 vCPU-hours."]}}